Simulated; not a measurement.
{"formula": "NaLiB2N2H10", "space_group": "P-1", "property": "doping limits", "method": {"name": "r²SCAN supercells of the charged native defects, at one k-point, corrected for their size, and set against HSE06's band edges", "program": "VASP 6.6.1, with our DFT code for the band edges and the permittivity, and pydefect 0.10.1 for the correction", "known_error": "Where two crystals' limits differed by 0.75 eV or more, the one with the lower value had reached the higher measured carrier density in 26 of 26 p-type pairs, mostly against three oxides, and 36 of 47 n-type ones, and in wide gaps the limits can be too hopeful by 0.7 eV or more."}, "notes": ["A limit is the Fermi level at which the first of these native defects costs nothing, and says nothing of whether a dopant dissolves or is shallow.", "The remaining notes are on the crystal's structure and ground state.", "The gap in r²SCAN is typically 20 to 30% too narrow, by our tests."], "caution": "Some of these results are doubtful; see the notes after them.", "structure": {"cell": {"a": 5.056, "b": 7.147, "c": 8.777, "alpha": 102.55, "beta": 101.36, "gamma": 109.6}, "sites": [["Na", "2i", 0.1476, 0.268, 0.4813], ["Li", "2i", 0.4907, 0.061, 0.8697], ["B", "2i", -0.0366, 0.8717, 0.2478], ["B", "2i", 0.3551, 0.6894, 0.6967], ["N", "2i", 0.1078, 0.7573, 0.1429], ["N", "2i", 0.4883, 0.2214, 0.1163], ["H", "2i", 0.0452, 0.9756, 0.7941], ["H", "2i", -0.0232, 0.6825, 0.0262], ["H", "2i", 0.0974, 0.5725, 0.6704], ["H", "2i", 0.1159, 0.9365, 0.3904], ["H", "2i", 0.1325, 0.6419, 0.1868], ["H", "2i", 0.2677, 0.1704, 0.0979], ["H", "2i", 0.2911, 0.2366, 0.7577], ["H", "2i", 0.3625, 0.8316, 0.6373], ["H", "2i", 0.4738, 0.5898, 0.6231], ["H", "2i", 0.5394, 0.341, 0.0678]], "relaxed_in": "r²SCAN", "starting_structure": "a calculated one from the Open Quantum Materials Database"}, "values": {"host_band_gap_eV": 5.56, "p_type_limit_above_valence_band_eV": 2.87, "n_type_limit_below_conduction_band_eV": 0.94, "growth_for_these_limits": "the only one that competing phases leave", "are_only_lower_bounds": true}, "ground_state": {"method": "r²SCAN", "program": "our DFT code", "energy_above_hull_meV_per_atom": 34, "magnetic_order": "none"}, "notes_on_the_results": {"notes": ["The limits are from vacancies of Na, Li, B, N and H; the vacancy of a whole BNH₅ group; interstitial Na, Li, B, N and H; the antisites Na on B, Na on N, Na on H, Li on B, Li on N, Li on H, B on Na, B on Li, B on N, B on H, N on Na, N on Li, N on B, N on H, H on Na, H on Li, H on B and H on N. Of the sites of H, only three were calculated. Net charges are in brackets, with any spin. The elements' usual charges are no guide here, so each is taken with its electrons paired at growing charges of both signs, up to one that is too great for it, and beyond 4 only as far as its ions' full charges lead. One that involves only Na or Li keeps its usual charge, though. Unpaired electrons are tried where one of those states has a level for them. A listed state needn't be the defect's stable one anywhere in the gap, and at a high charge may include carriers that the host traps beside it. A defect that rebuilds its bonds in a way that wasn't calculated may cost less, which would make a limit too hopeful. No group was calculated as an interstitial. The supercell has 128 atoms, and its images lie 10.0 Å apart. There, at one mean-value k-point, away from Γ, VASP relaxed 383 defect structures with PBEsol, and then, with r²SCAN, each defect's best at each charge that it held. A relaxation stops, often at its first step in the second functional, once it is predicted to gain under 4 meV more in the first or 8 meV in the second, and that gain is counted. One that runs out of steps may have up to 50 meV left. The size correction (after Kumagai and Oba) uses a static permittivity of 3.9 to 5.5 by axis.", "Aligned by the mean electrostatic potential, HSE06's valence-band top lies 0.64 eV below r²SCAN's, and its conduction-band bottom 0.32 eV above r²SCAN's, whose gap is 4.59 eV with the supercell's settings. The chemical potentials are bounded by the crystal's competing phases, calculated in our DFT code with r²SCAN at 0 K, and by H₂ and N₂ at 1000 K and 1 bar, with free energies from CODATA and the NIST-JANAF tables. Any lower form of its own formula is ignored. These energies put the crystal 34 meV per atom above its competing phases of other formulas, so it is taken as level with them, which narrows the chemical potentials' range or fixes them.", "p-type limit: 2.87 eV, counted from the valence-band top into the gap. With the Fermi level there, the B vacancy (+) costs nothing. This is with chemical potentials, counted from the elements at 0 K, of −0.72 eV for Na, −0.92 eV for Li, −1.48 eV for B, −1.28 eV for N and −0.03 eV for H, in equilibrium with solid BN from the Materials Project, solid NH₃ from the Materials Project, solid NaBH₄ from the Materials Project, solid LiNH₂ from the Materials Project and solid Li(NH₃)BH₄ from the Materials Project. By these energies the crystal can't form from H₂ and N₂ at 1000 K and 1 bar (−0.71 eV for H and −1.03 eV for N).", "In that growth, with the Fermi level at the valence-band top, the formation energies, in the order in which the donors would pin it, are −2.87 eV for the B vacancy (+), −2.70 eV for the BNH₅ vacancy (+), −2.67 eV for interstitial Na (+), −2.52 eV for interstitial Li (+), −4.73 eV for Na on B (2+), −2.15 eV for interstitial H (+), −4.01 eV for Li on B (2+), −3.77 eV for H on B (2+), −3.74 eV for Na on H (2+), −3.66 eV for Li on H (2+), −1.78 eV for the H vacancy (+), −1.46 eV for interstitial N (+), −1.35 eV for Na on B (+, spin 1/2), −2.60 eV for Li on N (2+), −2.48 eV for N on Na (2+), −2.40 eV for Na on N (2+), −1.03 eV for Na on H (+, spin 1/2), −2.04 eV for B on Li (2+), −1.77 eV for N on B (2+), −0.88 eV for Li on H (+, spin 1/2), −0.84 eV for H on B (+, spin 1/2), −0.75 eV for the N vacancy (+), −1.76 eV for interstitial N (3+), −1.09 eV for H on N (2+), −1.07 eV for B on H (2+), −0.95 eV for H on Na (2+), −0.72 eV for B on N (2+), −0.66 eV for N on H (2+), 0.25 eV for interstitial N (2+, spin 1/2), 0.32 eV for interstitial B (2+, spin 1/2), 0.47 eV for H on Li (2+, spin 1), 0.48 eV for N on Na (+, spin 1/2), 0.69 eV for H on Li (+, spin 1/2), 0.79 eV for interstitial B (+), 1.16 eV for Na on N (+, spin 1/2), 1.41 eV for B on N (+, spin 1/2), 1.65 eV for N on B (+, spin 1/2), 1.96 eV for B on H (+, spin 1/2), 3.97 eV for N on Li (2+), 2.31 eV for B on Li (+, spin 1/2) and 7.50 eV for N on Li (+, spin 1/2). Where a defect costs more at a greater charge, by these energies it never takes that charge with the Fermi level in the gap. For the H vacancy (3+), interstitial B (3+), a lower form of interstitial N (3+), interstitial H (3+), Na on B (4+), Na on N (4+), Li on B (4+), a lower form of Li on N (2+), Li on N (4+), B on Na (2+), B on Na (4+), B on Li (4+), a lower form of B on H (2+), B on H (4+), N on Na (4+), N on Li (4+), a lower form of N on B (2+), N on B (4+), N on H (4+), a lower form of H on Na (2+), H on Na (4+), a lower form of H on Li (2+, spin 1), H on Li (4+), a lower form of H on B (2+), H on B (4+) and H on N (4+) there is only a rough estimate from PBEsol, by which each would pin the Fermi level later. Around the B vacancy (+), one H atom nearby moves 1.5 Å, and then has 1 H at 0.76 Å, while 2 other H atoms move 1.0 to 1.3 Å, and 4 atoms have between them formed 1 H–H bond of 0.76 Å and 1 H–N bond of 1.02 Å.", "n-type limit: 0.94 eV, counted from the conduction-band bottom into the gap. With the Fermi level there, the Na vacancy (−) costs nothing. This is in the same growth.", "In that growth, with the Fermi level at the conduction-band bottom, the formation energies, in the order in which the acceptors would pin it, are −0.94 eV for the Na vacancy (−), −0.81 eV for the Li vacancy (−), −0.47 eV for interstitial H (−), −0.44 eV for the H vacancy (−), −0.41 eV for the B vacancy (−), −0.72 eV for Li on B (2−), −0.67 eV for H on B (2−), −0.27 eV for the N vacancy (−), −0.16 eV for interstitial N (−), −0.13 eV for N on Na (2−), 0.16 eV for H on N (2−), 0.51 eV for the B vacancy (3−), 0.36 eV for Na on B (2−), 1.52 eV for Li on N (2−), 1.91 eV for B on N (2−), 1.91 eV for N on H (2−), 0.99 eV for the BNH₅ vacancy (−), 1.09 eV for N on Na (−, spin 1/2), 2.53 eV for N on B (2−), 1.42 eV for Li on B (−, spin 1/2), 1.47 eV for B on N (−, spin 1/2), 1.50 eV for H on B (−, spin 1/2), 3.30 eV for B on H (2−), 3.34 eV for N on Li (2−), 1.77 eV for N on H (−, spin 1/2), 1.84 eV for Na on B (−, spin 1/2), 1.96 eV for Li on N (−, spin 1/2), 4.00 eV for Li on H (2−), 4.03 eV for Na on H (2−), 6.15 eV for interstitial B (3−), 4.10 eV for interstitial B (2−, spin 1/2), 2.66 eV for B on H (−, spin 1/2), 2.82 eV for Li on H (−, spin 1/2), 3.28 eV for Na on H (−, spin 1/2), 3.92 eV for interstitial B (−) and 4.11 eV for N on Li (−, spin 1/2). Where a defect costs more at a greater charge, by these energies it never takes that charge with the Fermi level in the gap. For a lower form of the B vacancy (3−), a lower form of interstitial B (−), interstitial N (3−), a lower form of Na on B (2−), B on Na (2−), a lower form of N on Li (2−), H on Na (2−), H on Li (2−) and a lower form of H on N (2−) there is only a rough estimate from PBEsol, by which each would pin the Fermi level later. Around the Na vacancy (−), its 9 nearest H (at first 2.23 to 2.55 Å away) move by up to 0.3 Å outwards and 0.1 Å inwards.", "HSE06 often falls short in a gap this wide. DD-RSH-CAM, a hybrid whose exact exchange follows the crystal's screening in r²SCAN, puts the band edges 8.2 eV apart, by our DFT code and without spin–orbit coupling. With its edges in place of HSE06's, the same defects would give a p-type limit of 4.59 eV and an n-type limit of 1.85 eV. That can't be trusted across so large a difference, but the limits from HSE06 are probably too hopeful.", "The B vacancy (3+), the B vacancy (2+), the N vacancy (3+), the N vacancy (2+), the BNH₅ vacancy (3+), the BNH₅ vacancy (2+), Na on H (4+), Na on H (3+), Li on H (4+), Li on H (3+), B on N (4+) and B on N (3+) are left out, since each doesn't hold that charge here, and takes electrons from the valence band or from distant atoms. The B vacancy (2−), the N vacancy (3−), the N vacancy (2−), the H vacancy (3−), the H vacancy (2−), the BNH₅ vacancy (3−), the BNH₅ vacancy (2−), interstitial H (3−), interstitial H (2−), Na on B (4−), Na on B (3−), Na on N (2−), Na on N (−), Na on H (4−), Na on H (3−), Li on B (4−), Li on B (3−), Li on N (4−), Li on N (3−), Li on H (4−), Li on H (3−), B on Na (4−), B on Na (3−), B on Li (2−), B on Li (−), B on N (4−), B on N (3−), B on H (4−), B on H (3−), N on Na (4−), N on Na (3−), N on Li (4−), N on Li (3−), N on B (4−), N on B (−), N on B (3−), N on H (4−), N on H (3−), H on Na (4−), H on Na (3−), H on Li (4−), H on Li (3−), H on B (4−), H on B (3−), H on N (4−), H on N (−) and H on N (3−) are left out, since each doesn't hold that charge here, and gives electrons to the conduction band or to distant atoms. Whether a defect holds a charge was tested only in PBEsol or r²SCAN, so a state that is left out might be held with the Fermi level between r²SCAN's band edge and HSE06's. A hole or an electron in a wide orbital that is made of a band's own states is taken to move with that band's edge from r²SCAN to HSE06. The formation energies above include that change, which is 0.32 eV for B on Li (+, spin 1/2), 0.65 eV for interstitial B (3−), 0.65 eV for Na on H (2−), 0.32 eV for Na on H (−, spin 1/2), 0.32 eV for Li on B (−, spin 1/2), 0.65 eV for Li on H (2−) and 0.65 eV for N on B (2−).", "The remaining notes are on the crystal's structure and ground state.", "Learned potentials relaxed some other structures of this formula and put them higher, and DFT didn't calculate them, so one may still be lower."]}, "run_times": {"this_property": ["Our DFT code, r²SCAN single point (32 atoms, 48 k-points): 3 s on 16 vCPUs (AMD EPYC).", "Our DFT code, HSE06 single point with band energies (32 atoms, 24 k-points, bands at 1 k-point): 50 s on 16 vCPUs (Intel Xeon).", "Our DFT code, r²SCAN single point with band energies (32 atoms, 72 k-points, bands at 4 k-points): 7 s on 16 vCPUs (Intel Xeon).", "Our DFT code, r²SCAN DFPT Γ-point phonons, permittivity and Born charges with their ground state (32 atoms, 48 k-points, further k-points of its own for the field's response): 49 s on 16 vCPUs (AMD EPYC).", "pydefect, finite-size charge corrections, 462 runs: 2 to 5 s each on 4 vCPUs, summing to 18 min.", "Our DFT code, r²SCAN DFPT permittivity and Born charges with their ground state (32 atoms, 48 k-points, further k-points of its own for the field's response): 14 s on 16 vCPUs (AMD EPYC).", "Our DFT code, RPA@r²SCAN dielectric matrix at one q-point with its ground state (32 atoms, 4 k-points, 1,163 empty bands, 150 eV screening cutoff): 80 s on 16 vCPUs (Intel Xeon).", "Our DFT code, DD-RSH-CAM single point (32 atoms, 24 k-points): 85 s on 16 vCPUs (Intel Xeon).", "Our DFT code, DD-RSH-CAM's screened stand-in single point with band energies (32 atoms, 24 k-points, bands at 1 k-point): 43 s on 16 vCPUs (AMD EPYC).", "Its runs, timed or not, include those on the perfect crystal, and any on an element, but not those behind its hull of competing phases."]}}